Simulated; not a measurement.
{"what": "The passage of one Sn atom through monolayer 1H-WSe₂ with no defect.", "series": ["Metals through monolayer 1H-WSe₂ with no defect (the metal changes)", "Sn through openings in monolayer 1H-WSe₂ (the opening changes)", "Sn through sheets with no defect (the sheet changes)"], "method": "Plane-wave PAW DFT in our DFT code, with a smooth cutoff about 450 eV, Gaussian smearing of 0.01 eV, a dipole correction and a search for lower electronic states at each minimum and top. Structures, and every value that names no other method, are from r²SCAN+rVV10 on Γ alone, at its own lattice constant. The values of HSE06+rVV10, rev-vdW-DF2, RPBE are single points at those structures, and not their own minima or saddles. HSE06's rVV10 has our DFT code's own fitted damping. RPBE has no dispersion. Each value under energies includes the change that r²SCAN+rVV10 gave on a Γ-centred 3×3 k-mesh. The periodic cell is neutral, with one guest, and the sheet free-standing, with no substrate, metal film or field. Energies are static, with no zero-point or thermal terms, and with collinear spin and no spin–orbit coupling.", "search": "The learned potential PET-MAD-S 1.6 proposed the structures: it dropped the atom on up to ten spots of each face (or of one, where they're alike) and put it at 16 random places in the sheet, all within 2.5 Å of the cell's middle, and relaxed 7 ways through, of which 2 had their minima relaxed in DFT. The minima and tops given here were then relaxed in r²SCAN+rVV10, with every atom free and the cell fixed, the tops by a climbing elastic band. The atom was also dropped on any of the usual sites that those lacked in r²SCAN+rVV10 itself. The path is the lowest over all those hops, which may be joined through copies by symmetry. Hops that looked far lower than the highest weren't climbed. No path was tried on which the atom stays behind in place of one of the sheet's, so a lower route may exist.", "lab_check": "The barriers are unchecked, as we found no measured one for a metal's passage through a known opening. Against related measurements, mostly on supported sheets or bulk crystals, r²SCAN+rVV10 missed two of our marks. Taking a top under the free atom's energy plus 0.3 eV as passable, it gave 4 of 5 reported outcomes (3 of them inferred with DFT's help), but not the only one that was blocked, Au at bilayer silica. For K on graphene it gave a binding 46% (0.46 eV) stronger, and a height just over 7% lower, than those on graphite, against marks of 25% and 7%. It met our marks on 6 bond lengths in graphene's holes (1.2% off on average; 4 are EXAFS fits of N-doped carbon powders) and on adatoms' sites and magnetism (5 of 6 right, but not Co's site).", "known_errors": "The search can miss a lower path or minimum. A second one, with other random starts and twice the effort, moved 5 of 58 random cases' barriers by over 0.1 eV: one down by 0.4 eV (53%), and four up by 8 to 14%. Another learned potential led DFT to a barrier over 0.1 eV lower in 2 of 27 (by 4 to 5%), and to such a deeper minimum in 1 of 28 (by 7% of its binding). Cells about twice as large moved 10 barriers by 0.05 eV on average (1.5% of their mean, but 45% of the smallest), and their binding energies by up to 7%, though the cases that depend most on the k-mesh weren't among them. In 4 cases VASP, on the same structures, differed by up to 0.02 eV in the barrier (at most 8%) and up to 0.13 eV in the binding energy (29% of that one).", "definitions": "A minimum counts if the guest has pulled none of the sheet's atoms from its place, or else only where no other was found. A landing is the lowest such one that an atom dropped from that side relaxed into, which can lie within the sheet, or at which the proposed paths stopped at over 2.2 Å from the middle on that side, if the way from there has the same top. A barrier is the path's top over that landing, so it leaves out the energy to get away again afterwards. The binding energy is the free atom's and the empty sheet's, less that of the deepest minimum that counts, which needn't lie on the path. A height is over the sheet's middle plane, as that lies about the atom. The solid metal is β-Sn.", "empty_sheet": {"cell": "W27Se54", "unstrained_lattice_constant_A": 3.299, "faces_are_alike": true, "widest_straight_channel_radius_to_the_nuclei_A": 1.9, "cell_moment_muB": {"r²SCAN+rVV10": 0.0, "HSE06+rVV10": 0.0, "rev-vdW-DF2": 0.0, "RPBE": 0.0}, "highest_filled_and_lowest_empty_level_from_the_upper_vacuum_eV": {"r²SCAN+rVV10": [-5.34, -3.64], "HSE06+rVV10": [-5.56, -3.5]}}, "free_atom_moment_muB": {"r²SCAN+rVV10": 2.0, "HSE06+rVV10": 2.0, "rev-vdW-DF2": 2.0, "RPBE": 2.0}, "outcome": "In r²SCAN+rVV10 the cell's moment is 2 μB at the upper landing and 0 at the top, so the barrier assumes that the spin changes freely on the way.", "energies": {"barrier_from_above_eV": {"r²SCAN+rVV10": 4.93, "HSE06+rVV10": 4.57, "rev-vdW-DF2": 4.92, "RPBE": 5.37}, "binding_energy_eV": {"r²SCAN+rVV10": 0.98, "HSE06+rVV10": 0.98, "rev-vdW-DF2": 0.97, "RPBE": 0.46}, "top_over_the_free_atom_eV": {"r²SCAN+rVV10": 3.95, "HSE06+rVV10": 3.58, "rev-vdW-DF2": 3.95, "RPBE": 4.91}, "deepest_minimum_over_the_solid_metal_eV": {"r²SCAN+rVV10": 2.41}, "top_over_the_solid_metal_eV": {"r²SCAN+rVV10": 7.34}}, "agreement": {"barrier_from_above": "The 4 functionals span 0.80 eV (16% of r²SCAN+rVV10's value), and agree on the sign.", "binding_energy": "The 4 functionals span 0.52 eV (53% of r²SCAN+rVV10's value), and agree on the sign.", "top_over_the_free_atom": "The 4 functionals span 1.33 eV (34% of r²SCAN+rVV10's value), and agree on the sign."}, "rates": {"about": "log₁₀ of the passages a second of an atom at the upper landing, by Arrhenius's law with an assumed, and not calculated, attempt frequency of 10¹³ per second. It leaves out getting away on the far side, and the atom's leaving by easier ways.", "at_100_C": {"r²SCAN+rVV10": -53.6, "HSE06+rVV10": -48.7, "rev-vdW-DF2": -53.4, "RPBE": -59.5, "spread_in_decades": 10.8}, "at_400_C": {"r²SCAN+rVV10": -23.9, "HSE06+rVV10": -21.2, "rev-vdW-DF2": -23.8, "RPBE": -27.2, "spread_in_decades": 6.0}}, "landing_from_above": {"height_A": 4.33, "nearest_neighbours_A": {"Se": [2.7]}, "guest_hirshfeld_moment_muB": 1.46, "guest_bader_charge_e": 0.17, "largest_move_of_a_sheet_atom_A": 0.04, "cell_moment_muB": {"r²SCAN+rVV10": 2.0, "HSE06+rVV10": 2.0, "rev-vdW-DF2": 2.0, "RPBE": 2.0}, "highest_filled_and_lowest_empty_level_from_the_upper_vacuum_eV": {"r²SCAN+rVV10": [-4.5, -3.66], "HSE06+rVV10": [-4.66, -3.51]}}, "top_of_the_path": {"height_A": 0.87, "nearest_neighbours_A": {"Se": [2.43, 2.54], "W": [2.54, 2.75, 2.87]}, "guest_hirshfeld_moment_muB": 0.0, "guest_bader_charge_e": 0.71, "sheet_bonds_opened": ["Se–W from 2.53 to 4.56 Å", "Se–W from 2.53 to 3.44 Å", "Se–W from 2.53 to 3.34 Å"], "sheet_bonds_made": ["Se–W from 4.16 to 2.91 Å", "Se–W from 4.16 to 2.72 Å"], "largest_move_of_a_sheet_atom_A": 1.39, "cell_moment_muB": {"r²SCAN+rVV10": 0.0, "HSE06+rVV10": 0.0, "rev-vdW-DF2": 0.0, "RPBE": 0.0}, "highest_filled_and_lowest_empty_level_from_the_upper_vacuum_eV": {"r²SCAN+rVV10": [-4.7, -3.87], "HSE06+rVV10": [-4.9, -3.76]}, "energy_of_bending_the_sheet_alone_eV": 7.67}, "path": {"about": "From above to below, in r²SCAN+rVV10, without the finer mesh. Energies count from the landing from above, and the images' include the smearing's entropy.", "steps": [{"minimum_eV": 0.0, "height_A": 4.33, "nearest_neighbours_A": {"Se": [2.7]}}, {"hop": "climbed", "top_eV": 4.87, "images_height_A": [4.33, 4.05, 2.8, 1.97, 2.04, 1.45, 0.87, 0.36, 0.0], "images_eV": [0.0, 0.27, 2.96, 4.22, 4.16, 4.65, 4.87, 3.89, 3.55], "images_cell_moment_muB": [2.0, 2.0, 2.0, 0.0, 0.0, 0.0, 0.0, 0.0, 0.0], "its_dips_relaxed": [{"minimum_eV": 0.44, "height_A": 2.04, "nearest_neighbours_A": {"Se": [2.35], "W": [2.82, 2.82, 2.82]}}]}, {"minimum_eV": 3.55, "height_A": 0.0, "nearest_neighbours_A": {"Se": [2.48, 2.48], "W": [2.5, 2.79, 2.79]}}, {"hop": "a copy of another by symmetry", "top_eV": 4.87, "images_height_A": [-0.0, -0.36, -0.87, -1.45, -2.04, -1.97, -2.8, -4.05, -4.33], "images_eV": [3.55, 3.89, 4.87, 4.65, 4.16, 4.22, 2.96, 0.27, 0.0], "images_cell_moment_muB": [0.0, 0.0, 0.0, 0.0, 0.0, 0.0, 2.0, 2.0, 2.0], "its_dips_relaxed": [{"minimum_eV": 0.44, "height_A": -2.04, "nearest_neighbours_A": {"Se": [2.35], "W": [2.82, 2.82, 2.82]}}]}, {"minimum_eV": 0.0, "height_A": -4.33, "nearest_neighbours_A": {"Se": [2.7]}}], "higher_paths_tops_eV": [5.16]}, "structures": {"about": "Cartesian positions in Å, from r²SCAN+rVV10, of the guest and of 24 of the sheet's atoms about its way.", "cell": [[14.846, 8.572, 0.0], [-14.846, 8.572, 0.0], [0.0, 0.0, 17.0]], "empty": ["W 4.95 -0.95 0.00", "W 3.30 1.90 0.00", "Se 4.95 0.95 1.67", "Se 4.95 0.95 -1.67", "W 0.00 1.90 0.00", "Se 1.65 0.95 1.67", "Se 1.65 0.95 -1.67", "Se 0.00 3.81 1.67", "Se -1.65 -4.76 1.67", "Se -1.65 -4.76 -1.67", "W 0.00 -3.81 0.00", "Se 1.65 -4.76 1.67", "Se 1.65 -4.76 -1.67", "W -1.65 -0.95 0.00", "Se 0.00 -1.90 1.67", "Se 0.00 -1.90 -1.67", "W 3.30 -3.81 0.00", "W 1.65 -0.95 0.00", "Se 3.30 -1.90 1.67", "Se 3.30 -1.90 -1.67", "Se -3.30 -1.90 1.67", "Se -3.30 -1.90 -1.67", "Se -1.65 0.95 1.67", "Se -1.65 0.95 -1.67"], "landing_from_above": ["Sn 0.01 -1.91 4.32", "W 4.95 -0.96 0.00", "W 3.30 1.91 0.00", "Se 4.95 0.95 1.66", "Se 4.95 0.95 -1.66", "W 0.00 1.90 0.00", "Se 1.65 0.95 1.67", "Se 1.65 0.96 -1.68", "Se 0.00 3.80 1.66", "Se -1.65 -4.76 1.67", "Se -1.66 -4.77 -1.68", "W 0.00 -3.84 -0.01", "Se 1.65 -4.76 1.67", "Se 1.65 -4.77 -1.68", "W -1.68 -0.94 -0.01", "Se 0.00 -1.90 1.62", "Se 0.00 -1.90 -1.65", "W 3.29 -3.81 0.00", "W 1.68 -0.94 -0.01", "Se 3.30 -1.90 1.67", "Se 3.31 -1.91 -1.68", "Se -3.30 -1.90 1.67", "Se -3.31 -1.91 -1.68", "Se -1.65 0.95 1.67", "Se -1.65 0.96 -1.68"], "top_of_the_path": ["Sn 1.57 -1.97 1.03", "W 5.17 -1.16 0.00", "W 3.22 2.35 -0.11", "Se 4.79 0.94 1.48", "Se 4.83 0.89 -1.69", "W -0.05 2.01 -0.08", "Se 1.67 1.18 1.55", "Se 1.60 1.25 -1.91", "Se 0.00 3.90 1.60", "Se -1.85 -4.92 1.80", "Se -1.67 -4.77 -1.59", "W -0.17 -3.94 0.23", "Se 1.64 -4.92 1.85", "Se 1.61 -4.73 -1.44", "W -1.80 -0.95 0.14", "Se -0.57 -2.07 2.17", "Se -0.01 -1.92 -1.33", "W 3.44 -3.99 0.19", "W 2.75 -0.14 -0.28", "Se 3.86 -2.19 2.10", "Se 3.45 -2.16 -1.62", "Se -3.49 -1.96 1.73", "Se -3.31 -1.95 -1.61", "Se -1.64 1.03 1.67", "Se -1.66 0.87 -1.64"]}, "run_times": ["relaxation with r²SCAN+rVV10 in our DFT code (3 atoms): 8 s on 8 vCPUs (AMD EPYC).", "starting structures, relaxed by the learned potential PET-MAD-S 1.6 (81 atoms): 38 s on 4 vCPUs (AMD EPYC).", "r²SCAN+rVV10 relaxations in our DFT code, with searches for lower electronic states, 11 runs (81 to 82 atoms): 138 to 1,262 s each on 16 vCPUs (AMD EPYC).", "a search for resting places and paths, by the learned potential PET-MAD-S 1.6 (82 atoms): 1,113 s on 8 vCPUs (AMD EPYC).", "r²SCAN+rVV10 climbing elastic band in our DFT code, with a search for lower electronic states at its top, 4 runs (82 atoms): 1,088 to 3,912 s each on 16 vCPUs (AMD EPYC, Intel Xeon).", "single points in our DFT code, with searches for lower electronic states, by r²SCAN+rVV10, rev-vdW-DF2, RPBE, 4 runs (1 to 82 atoms): 136 to 980 s each on 16 vCPUs (AMD EPYC).", "HSE06+rVV10 single point in our DFT code, started from r²SCAN+rVV10's, with searches for lower electronic states, 3 runs (1 to 82 atoms): 23 to 57 s each on one H200.", "single points in our DFT code, with searches for lower electronic states, by r²SCAN+rVV10 (81 atoms): 335 s on 16 vCPUs (AMD EPYC).", "HSE06+rVV10 single point in our DFT code, started from r²SCAN+rVV10's, with searches for lower electronic states (81 atoms): 42 s on one H100.", "r²SCAN+rVV10 relaxation of the solid metal in our DFT code (2 atoms): 20 s on 8 vCPUs (AMD EPYC)."]}